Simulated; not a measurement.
{"formula": "AgNiAlF6", "space_group": "P-31c", "property": "refractive index and optical absorption", "method": {"name": "r²SCAN+U by independent particles, moved to HSE06's gap, without excitons, local fields, phonons or spin–orbit coupling", "program": "dft", "known_error": "We have no test on magnets, and in our tests on 54 other crystals with direct gaps over 1.2 eV, it missed the refractive index measured below the gap by 3% on average."}, "notes": ["In a magnet one shift for all transitions is crude, and those within an ion's own shell, which colour many such crystals, are missing.", "The onsets share the error of HSE06's gap. In our tests on 44 magnetic insulators of 3d metals, HSE06 missed the measured gap, mostly an edge of absorption, by 0.7 eV on average, and was usually too wide.", "The remaining notes are on the crystal's structure and ground state.", "In our tests on five chlorides and bromides, the gap in r²SCAN with a U was up to 1.5 eV too narrow. We have tested no fluoride, whose gap may be several eV too narrow.", "r²SCAN+U can choose the wrong magnetic order, or give one to a crystal that really has none."], "caution": "The crystal's structure or ground state is in some doubt; see the notes after the results.", "structure": {"cell": {"a": 5.107, "c": 10.384}, "sites": [["Ag", "2b", 0, 0, 0], ["Ni", "2c", "1/3", "2/3", 0.25], ["Al", "2d", "2/3", "1/3", 0.25], ["F", "12i", 0.0284, 0.385, 0.6517]], "relaxed_in": "r²SCAN+U (U = 2.4 eV on Ni)", "starting_structure": "a calculated one from the Alexandria database"}, "values": {"refractive_index_at_long_wavelengths": 1.47, "electronic_permittivity": 2.17, "refractive_index_at_589_nm": 1.48, "refractive_index_at_589_nm_by_polarisation": {"across c": 1.49, "along c": 1.47}, "birefringence_at_long_wavelengths": 0.013, "birefringence_at_589_nm": 0.014, "abbe_number": 76, "onset_of_direct_absorption_at_1_per_μm_eV": 5.37, "onset_above_band_gap_eV": 0.47, "onset_of_direct_absorption_at_10_per_μm_eV": 5.5, "direct_absorption_at_589_nm_per_μm": 0, "efficiency_of_an_ideal_solar_cell_0.5_μm_thick_by_direct_absorption_percent": 0.0}, "ground_state": {"method": "r²SCAN+U", "program": "dft", "energy_above_hull_meV_per_atom": 36, "magnetic_order": "ferromagnetic", "kind_of_order_is_decided_in_this_method": false}, "notes_on_the_results": {"notes": ["Every transition is moved up by 1.61 eV, which makes the least direct gap 4.90 eV, as in HSE06. That is also its band gap.", "The transition across r²SCAN+U's least direct gap, at Γ, is forbidden or nearly so: its Kane energy 2|p|²/m is under 0.01 eV. The first transition at that point whose mean Kane energy is 1 eV or more lies 2.68 eV higher.", "Direct absorption that is under 1 per μm, but can still matter in a thick piece, begins at the least direct gap of 4.90 eV.", "Up to 12 eV, the mean ε₂, smoothed, has 5 peaks, of which the lowest in energy and the most prominent are 0.35 at 5.5 eV, 1.6 at 9.3 eV, 1.3 at 10.0 eV and 1.3 at 11.3 eV.", "The remaining notes are on the crystal's structure and ground state.", "The magnetic order is undecided, since the lowest states are too close to rank with confidence."]}, "run_times": {"this_property": ["HSE06 single point with band energies (18 atoms, 32 k-points, bands at 3 k-points, spin-polarised): 51 s on 16 vCPUs (AMD EPYC).", "r²SCAN+U single point with independent-particle optics, 2 runs (18 atoms, 256 k-points, spin-polarised): 30 s (1 k-point for the optics, 38 empty bands) and 6.5 min (62 empty bands) on 16 vCPUs (AMD EPYC).", "Together these used 2.1 vCPU-hours."]}}